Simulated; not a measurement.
{"formula": "Pr2PtO4", "space_group": "Cmce", "property": "Bader charges", "method": {"name": "r²SCAN, with Bader's analysis of the density", "program": "our DFT code", "known_error": "In our tests on ten compounds of lanthanides with 4f in the core, our DFT code's charge on the lanthanide was 0.03 to 0.08 e higher than VASP's, and no other element's differed by more."}, "notes": ["Sites are numbered by element in the order of the structure's list, and are given only where an element's atoms differ by 0.05 e or more.", "A Bader charge is not an oxidation state: in a salt it's usually smaller, and in an alloy it also counts how the atoms share the space.", "Our own script averages the atoms' charges, and gives any maximum of the density on a bond between two like atoms of a non-metal or metalloid to those atoms.", "The values leave out spin–orbit coupling.", "The remaining notes are on the crystal's structure and ground state.", "Pr is calculated as trivalent, with its 4f electrons held in the core, so their moment and levels are left out. Its PAW file is pslibrary's, regenerated with an added f projector that was set by agreement with VASP.", "Pr's filled 4f level can really lie above the anions' bands, and narrow the gap greatly.", "With spin–orbit coupling a gap in r²SCAN is usually too narrow, so it needn't be nearer the real one than the gap without.", "The ground state's values with spin–orbit coupling are our DFT code's without it, plus the changes that VASP finds in r²SCAN, since our DFT code can't add it with our PAW files that hold 4f electrons in the core."], "caution": "The crystal's structure or ground state is in some doubt; see the notes after the results.", "values": {"mean_charges_e": {"Pr": 2.18, "Pt": 0.72, "O": -1.27}, "charges_of_unlike_sites_e": {"O1": -1.4, "O2": -1.14}, "mean_basin_volumes_Å3": {"Pr": 16.9, "Pt": 20.3, "O": 12.7}}, "structure": {"cell": {"a": 12.948, "b": 5.692, "c": 5.688}, "sites": [["Pr", "8d", 0.3445, 0, 0], ["Pt", "4a", 0, 0, 0], ["O", "8e", 0.25, 0.2413, 0.25], ["O", "8f", 0, 0.1901, 0.69]], "relaxed_in": "r²SCAN", "starting_structure": "a calculated one from the Alexandria database"}, "ground_state": {"method": "r²SCAN", "program": "our DFT code", "energy_above_hull_meV_per_atom": 11, "magnetic_order_without_4f_moments": "none"}, "notes_on_the_results": {"notes": ["The remaining notes are on the crystal's structure and ground state.", "The ground state's band edges weren't searched for again with spin–orbit coupling, so its gap with that may be too wide.", "In our tests on compounds of Rh, Ir, Pd, Pt or Au with oxygen or a halogen, so narrow a gap in r²SCAN was typically 45 to 65% narrower than HSE06's, which may itself be too wide."]}, "run_times": {"this_property": ["Our DFT code, r²SCAN single point with Bader charges (14 atoms, 200 k-points): 48 s on 4 vCPUs (Intel Xeon)."]}}